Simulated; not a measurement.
{"formula": "B4CO4", "space_group": "I-4", "property": "large polarons", "method": {"name": "r²SCAN, by Fröhlich's model and Feynman's solution of it, from the band masses, the Born charges and the vibrations at Γ", "program": "dft", "known_error": "In our tests on six simple semiconductors and halides, the electrons' coupling lay within 20% of the value that follows from measurements in five (listed by Devreese, arXiv:cond-mat/0004497) and was half of it in CuCl (whose measured phonon we took from memory), and holes, edges of d or f bands and compounds of Pb, Bi or Po weren't tested."}, "notes": ["Masses are in electron masses, at the polar phonons' energy from each band edge, and α is the Fröhlich coupling. The model leaves out short-range forces, which can trap a carrier whatever its α.", "Here k is in the reciprocal vectors of the cell that is given.", "The remaining notes are on the crystal's structure and ground state.", "The gap in r²SCAN is typically 20 to 30% too narrow, by our tests."], "values": {"electron_frohlich_coupling": 1.07, "electron_polaron_binding_meV": 150, "electron_polaron_mass_m_e": 0.69, "hole_frohlich_coupling": 2.64, "hole_polaron_binding_meV": null, "hole_polaron_mass_m_e": null, "mean_longitudinal_polar_phonon_meV": 138}, "structure": {"cell": {"a": 5.7, "c": 3.69}, "sites": [["B", "8g", 0.1027, 0.1958, 0.2498], ["C", "2a", 0, 0, 0], ["O", "8g", 0.1113, 0.7163, 0.4609]], "relaxed_in": "r²SCAN", "starting_structure": "a calculated one from the Open Quantum Materials Database"}, "ground_state": {"method": "r²SCAN", "program": "dft", "energy_above_hull_meV_per_atom": 77, "magnetic_order": "none"}, "notes_on_the_results": {"notes": ["ε∞ is 3.63 and ε₀ is 7.52, and 1/ε∞ − 1/ε₀, as a mean over directions, is 0.142. The longitudinal polar modes that screen most lie between 104 and 164 meV.", "Electrons, at the zone-boundary point k = (0.5, 0.5, 0): the conductivity mass is 0.56, and α uses ⟨√m⟩² = 0.57. Summed over the polar modes, α is 1.07, and with a mean phonon of 138 meV the length √(ħ/2mω) is 7.0 Å. The polaron is bound by 150 meV, and its mass is 0.69.", "Holes, at Γ: the conductivity mass is 3.5, and α uses ⟨√m⟩² = 3.5. Summed over the polar modes, α is 2.64, and with a mean phonon of 138 meV the length √(ħ/2mω) is 2.8 Å. The polaron is bound by 378 meV, and its mass is 6.4. With the band's anisotropy, the coupling adds to the polaron's mass, to first order, as α = 3.03 would in a round band. By direction and band, the masses run from about 0.74 to 7.3 or more, so one mass stands for them only roughly. The polaron's binding and mass count as no value, and α is rough, since the length is too short for a model that treats the crystal as a continuum. Many carriers would lie further from the edge than the band was followed, so the conductivity mass and the polaron's mass are rough.", "Each band within 0.12 eV of an edge is calculated out to 0.4 Å⁻¹ from it, and interpolated smoothly between the calculated directions. The conductivity mass is from the carriers' mean squared speed in those bands, by Boltzmann's weights. Their kT is set to two fifths of the phonons' energy, so that a parabolic band's current would be carried at that energy.", "For the coupling and the range of masses, a band is taken as a parabola in each direction, which understates α and the polaron's mass where it flattens further out. Where it doesn't reach the phonons' energy, the parabola is fitted where it comes nearest to that, and is rough. In the coupling, a split-off band counts by its Boltzmann factor at 300 K, or is left out if it's over 0.04 eV away and flat in some direction. A polaron's mass is the conductivity mass times the factor that Feynman's whole solution gives for the ellipsoid that best fits its band."]}, "run_times": {"this_property": ["r²SCAN DFPT Γ-point phonons, permittivity and Born charges with their ground state (9 atoms, 160 k-points, further k-points of its own for the field's response): 17 s on 16 vCPUs (Intel Xeon).", "r²SCAN single point with band energies, 3 runs (9 atoms, 160 k-points): from 7 s (bands at 3 k-points) to 14 s (bands at 91 k-points) on 4 vCPUs (Intel Xeon), summing to 30 s.", "Together these used 6.5 vCPU-minutes."]}}